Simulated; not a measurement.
{"formula": "LiInTe2", "space_group": "I-42d", "property": "relaxed structure and ground state", "method": {"name": "PBE", "program": "dft", "in_general": "The crystal is relaxed with density functional theory in a plane-wave PAW code, using PBE, a GGA functional, with spin. DFT starts from a learned potential's guess (PET-MAD or PET-OMat) where that lies near the starting structure, and from the starting structure too where the guess goes far. A few collinear magnetic orders are tried wherever a moment survives, and the relaxation keeps the starting symmetry unless such an order lowers it. All this is at 0 K, for perfectly ordered crystals, without zero-point energy, spin–orbit coupling, a Hubbard U or long-range dispersion forces.", "caveats": ["Spin–orbit coupling, which is left out, may narrow this gap. In our tests on 257 tellurides, pooled over methods from PBE and r²SCAN to hybrids and G₀W₀, it took 0.2 eV off the gap in the median, and up to 0.6."]}, "structure": {"cell": {"a": 6.525, "c": 12.806}, "sites": [["Li", "4a", 0, 0, 0], ["In", "4b", 0, 0, 0.5], ["Te", "8d", 0.2422, 0.25, 0.125]], "relaxed_in": "PBE", "starting_structure": "a calculated one from the Materials Project", "before_relaxation": {"space_group": "I-42d", "cell": {"a": 6.487, "c": 12.648}, "sites": [["Li", "4a", 0, 0, 0], ["In", "4b", 0, 0, 0.5], ["Te", "8d", 0.2435, 0.25, 0.125]]}}, "values": {"volume_Å3_per_atom": 34.08, "density_g_per_cm3": 4.59, "formation_energy_eV_per_atom": -0.636, "band_gap_eV": 1.39, "least_direct_gap_eV": 1.39, "magnetic_order": "none"}, "notes_on_the_results": {"notes": ["Relaxed LiInTe₂: space group I-42d, 8 atoms in the primitive cell, 34.08 Å³ per atom, 4.59 g/cm³", "Neighbours: Li has 4 Te at 2.78 Å [LiTe₄ tetrahedron]. In has 4 Te at 2.84 Å [InTe₄ tetrahedron]. Te has 2 Li at 2.78 Å and 2 In at 2.84 Å.", "Formation energy: −0.636 eV per atom, from bcc Li (space group Im-3m), tetragonal In (space group I4/mmm) and trigonal Te (space group P3_121).", "Magnetism: no moments survive from a start with parallel spins.", "Band gap (PBE): 1.39 eV, direct, at Γ. Spin–orbit coupling, which is left out, may narrow this gap. In our tests on 257 tellurides, pooled over methods from PBE and r²SCAN to hybrids and G₀W₀, it took 0.2 eV off the gap in the median, and up to 0.6."]}, "run_times": {"this_calculation": ["PBE single point, 2 runs (8 atoms): 6 s (32 k-points, spin-polarised) and 7 s (147 k-points) on 4 vCPUs (AMD EPYC).", "PBE relaxation (8 atoms, 32 k-points, 6 steps): 7 s on 4 vCPUs (AMD EPYC).", "PBE single point with band energies, 2 runs (8 atoms, 32 k-points): 5 s (bands at 3 k-points) and 10 s (bands at 39 k-points) on 4 vCPUs (AMD EPYC).", "Together these used 2.3 vCPU-minutes."]}}